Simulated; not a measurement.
{"formula": "LiScPdAl", "space_group": "F-43m", "property": "optical response and colour of a metal", "method": {"name": "r²SCAN", "program": "dft", "known_error": "In our tests on 21 metals, its reflectance near 633 nm missed the measured one by 4 percentage points in the median, but by 19 to 28 in copper, TiN and AuAl₂, and in an earlier test by 38 in VN."}, "notes": ["The spectrum is that of independent particles, without local fields or spin–orbit coupling. The free electrons' damping isn't calculated, but taken as 0.1 eV. The transitions between bands are smeared by 0.1 eV, and their lifetimes, which would smooth peaks and dips, are left out.", "A reflectance is a flat surface's at normal incidence, and the colour is that of its mirror reflection in daylight. They and ε are means over polarisations. The film is free-standing and has that mean ε, and the sunlight is AM1.5G. The sphere is far smaller than the wavelength, and a value for a range is a mean over photon energy. The dip is the lowest clear local minimum from 390 to 750 nm, and its place is only rough.", "The lowest plasmon is taken as the first energy at which ε₁ rises through zero with an ε₂ under 2, or under 5 if that zero is sharp. The strongest peak of energy loss can lie far higher."], "structure": {"cell": {"a": 6.347}, "sites": [["Li", "4a", 0, 0, 0], ["Sc", "4c", 0.25, 0.25, 0.25], ["Pd", "4b", 0.5, 0.5, 0.5], ["Al", "4d", 0.75, 0.75, 0.75]], "relaxed_in": "r²SCAN", "starting_structure": "a calculated one from the Open Quantum Materials Database"}, "values": {"unscreened_plasma_energy_of_free_electrons_eV": 3.97, "lowest_plasmon_eV": 1.12, "interband_onset_eV": null, "width_of_clear_window_above_plasmon_eV": 0.0, "reflectance_percent": {"450 nm": 55, "550 nm": 41, "633 nm": 52, "650 nm": 53}, "permittivity_at_633_nm": {"ε1": 4.8, "ε2": 22}, "dip_in_reflectance": {"wavelength_nm": 410, "reflectance_percent": 36}, "interband_ε2": {"0.5 eV": 17, "0.75 eV": 4.2, "1 eV": 2.5, "1.25 eV": 2.1, "1.5 eV": 5.3, "2 eV": 20, "3 eV": 9.1, "5 eV": 7.8}, "colour_CIELAB": {"L*": 72, "a*": 11, "b*": -7, "C*": 13}, "sunlight_absorbed_by_an_opaque_piece_percent": 53, "daylight_through_a_10_nm_film_percent": 30, "absorption_of_a_small_sphere_in_water_um2_per_um3": {"400 to 700 nm": 14, "700 to 1350 nm": 8.2}, "mean_interband_ε2_from_800_to_2500_nm": 4.4}, "ground_state": {"method": "r²SCAN", "program": "dft", "energy_above_hull_meV_per_atom": 0, "magnetic_order": "none"}, "notes_on_the_results": {"notes": ["With the transitions between bands, the lowest plasmon lies at 1.12 eV, where the mean ε₁ rises through zero and ε₂, with the free electrons' part, is 3.3. With such a loss a zero counts only if its width is under a fifth of its energy, and this one's width is 0.17 eV, which depends on the assumed damping.", "Up to 8 eV, the mean ε₂ of the transitions between bands has 5 peaks, of which the lowest in energy and the most prominent are 24 at 1.9 eV, 21 at 2.7 eV, 13 at 3.6 eV and 13 at 5.6 eV. It is already over 1 at 0.3 eV, the lowest energy that is looked at, so no onset is given. It is over 1 at the plasmon, so no clear window, in which it would stay under 1, opens there.", "Between 0.5 and 5 eV, a small sphere of it in water absorbs with its most prominent peak at 1.05 eV, where its cross-section for each volume is 30 μm² per μm³ and ε is −3.1 + 3.7i. By 5 eV that cross-section has risen further, to 49. The sphere's plasmon needs ε₁ near −3.5 and a small ε₂."]}, "run_times": {"this_property": ["r²SCAN single point with independent-particle optics (4 atoms, 1,024 k-points, 48 bands, k·p interpolation between the k-points): 23 s on 4 vCPUs (Intel Xeon)."]}}